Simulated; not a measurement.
{"formula": "C9H14BrN", "space_group": "P2_1", "property": "effective masses", "method": {"name": "r²SCAN+rVV10 without spin–orbit coupling or phonons, as the bare bands' conductivity masses, averaged over each edge's carriers at 300 K", "program": "The DFT code and BoltzTraP2 26.3.1", "known_error": "We have no test on crystals of molecules, whose masses depend strongly on the functional, and whose real carriers often hop as small polarons."}, "notes": ["A carrier's mass is the harmonic mean over directions.", "The distance to the next band is the least at one k-point, among the states within 0.1 eV of the edge.", "Values are capped at 50 mₑ. A heavier mass is only rough, and the interpolation's noise can make it far too light.", "Coordinates of k are in the reciprocal axes of the conventional cell.", "The remaining notes are on the crystal's structure and ground state.", "In a crystal of molecules, the gap in r²SCAN+rVV10 was typically 35 to 45% narrower than by G₀W₀ in our tests."], "structure": {"cell": {"a": 5.161, "b": 8.126, "c": 11.404, "beta": 95.23}, "sites": [["C", "2a", -0.0005, 0, 0.2576], ["C", "2a", 0.0155, 0.0856, 0.4714], ["C", "2a", 0.0956, 0.2907, 0.1897], ["C", "2a", 0.1233, -0.001, 0.3822], ["C", "2a", 0.133, 0.0824, 0.5861], ["C", "2a", 0.1509, 0.1086, 0.1782], ["C", "2a", 0.3519, 0.9095, 0.4098], ["C", "2a", 0.3608, 0.9934, 0.6129], ["C", "2a", 0.4695, 0.9066, 0.5243], ["H", "2a", -0.005, 0.8744, 0.2228], ["H", "2a", 0.0456, 0.1495, 0.6547], ["H", "2a", 0.1007, 0.5802, 0.9786], ["H", "2a", 0.1087, 0.817, 0.8383], ["H", "2a", 0.1624, 0.6551, 0.5486], ["H", "2a", 0.1378, 0.9339, 0.0453], ["H", "2a", 0.1307, 0.3277, 0.2816], ["H", "2a", 0.2022, 0.5426, 0.7454], ["H", "2a", 0.2119, 0.1196, -0.0003], ["H", "2a", 0.2207, 0.3647, 0.1381], ["H", "2a", 0.3588, 0.0838, 0.197], ["H", "2a", 0.3544, 0.3352, 0.4567], ["H", "2a", 0.4358, 0.8395, 0.3413], ["H", "2a", 0.4527, 0.9934, 0.7023], ["N", "2a", 0.0906, 0.0568, 0.0527], ["Br", "2a", 0.447, 0.7207, 0.0838]], "relaxed_in": "r²SCAN+rVV10", "starting_structure": "a measured one from the Crystallography Open Database"}, "values": {"electron_mass_mₑ": 2.1, "electron_masses_by_direction_mₑ": {"along a": 1.1, "along b": 2.0, "normal to the ab plane": "over 50"}, "electron_density_of_states_mass_mₑ": 2.9, "effective_density_of_conduction_states_at_300_K_per_cm3": 1.2e+20, "conduction_bottom_at": "Γ", "distance_to_the_next_conduction_band_eV": 0.32, "hole_mass_mₑ": 2.7, "hole_masses_by_direction_mₑ": {"along a": 0.95, "along b": 21, "normal to the ab plane": "over 50"}, "hole_density_of_states_mass_mₑ": 7.9, "effective_density_of_valence_states_at_300_K_per_cm3": 5.6e+20, "valence_top_at": "near k = (0.5, 0.39, 0)", "distance_to_the_next_valence_band_eV": 0.0}, "ground_state": {"method": "r²SCAN+rVV10", "program": "dft", "energy_above_hull_meV_per_atom": 99, "magnetic_order": "none"}, "notes_on_the_results": {"notes": ["Electrons, whose edge lies at Γ: 1.12 mₑ along a, 1.97 along b and 250 normal to the ab plane, with a harmonic mean of 2.14. Their density-of-states mass, with all bands and valleys, is 2.90 mₑ. At the edge's own wavevector, the next band lies 0.53 eV higher. Among the states within 0.1 eV of the edge, that vertical distance falls to about 0.32 eV.", "Holes, whose edge lies at a point near k = (0.5, 0.39, 0): 0.95 mₑ along a, 21.2 along b and 600 normal to the ab plane, with a harmonic mean of 2.73. Their density-of-states mass, with all bands and valleys, is 7.89 mₑ. At the edge's own wavevector, the next band lies 0.01 eV lower. Among the states within 0.1 eV of the edge, that vertical distance falls to zero.", "The remaining notes are on the crystal's structure and ground state.", "Its volume ends 5% smaller than in the measured structure from which it began. The calculation leaves out thermal and zero-point expansion."]}, "run_times": {"this_property": ["r²SCAN+rVV10 single point with band energies, 6 runs (50 atoms, 24 k-points): from 9 s (bands at 2 k-points) to 60 s (bands at 258 k-points) on 16 vCPUs, summing to 4.0 min.", "BoltzTraP2, band interpolation and Boltzmann transport (50 atoms, 8 bands, 519 irreducible k-points): 5 s on 4 vCPUs (AMD EPYC).", "Together these used 64 vCPU-minutes."]}}